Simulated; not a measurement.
{"series": "on bare TiN(100): AlL₃ dissociates at its bond to L", "what_changes": "the ligand L", "about": "These values are gathered from the members' own records, and the series may have further members that aren't given here. A pair of members is compared in the methods that have both. The methods disagree on it if two put it in opposite orders, each by more than any stated margin, and it's otherwise too close to tell if one is within that margin. Signs are counted likewise. A percentage is null where the mean size is within the margin. Agreement between methods doesn't show that they're right.", "quantities": [{"quantity": "the barrier from the lowest earlier minimum on the surface to the saddle, in eV", "methods_and_checks": ["Plane-wave PAW DFT on slabs in the DFT code, with no zero-point terms. A learned potential proposed the structures, r²SCAN+rVV10 converged them, and any other method is a single point on those. This sort of step missed our check against measurements. Against 10 barriers from the gas to the dissociation of H₂, CH₄ and NH₃ on elemental metals, derived from experiments, r²SCAN+rVV10 was off by 0.34 eV on average (55% of their mean size), and too low in 9. Of 24 differences over 0.3 eV between those cases, r²SCAN+rVV10 had the right sign in 24, and was off by 0.26 eV (35%) on average. Most of the references are for a rigid face, where ours relaxes. That of H₂ on Ru is on the way in from the gas, where ours is a later saddle. No precursor was checked. RPBE has no dispersion term, so can put a state that dispersion binds, as it does a large adsorbed molecule, far too high. The methods' agreement is therefore also counted without it."], "members": [{"member": "Cl (monomer)", "note": "Its own record lists a doubt. The program warned of one of its states in rev-vdW-DF2 and RPBE.", "r²SCAN+rVV10": 1.19, "rev-vdW-DF2": 1.15, "RPBE": 1.27}, {"member": "Et (monomer)", "r²SCAN+rVV10": 1.32, "rev-vdW-DF2": 1.24, "RPBE": 1.2}, {"member": "Me (monomer)", "note": "Its own record lists a doubt. The program warned of one of its states in rev-vdW-DF2 and RPBE.", "r²SCAN+rVV10": 1.56, "rev-vdW-DF2": 1.48, "RPBE": 1.46}], "agreement": {"margin": 0.03, "all methods but RPBE": {"on_each_member's_sign": {"agree": 3, "disagree": 0}, "on_each_pair's_order": {"agree": 3, "disagree": 0}}, "all methods": {"on_each_member's_sign": {"agree": 3, "disagree": 0}, "on_each_pair's_order": {"agree": 2, "disagree": 1}}, "rev-vdW-DF2 against r²SCAN+rVV10": {"on_each_member's_sign": {"agree": 3, "disagree": 0}, "on_each_pair's_order": {"agree": 3, "disagree": 0}, "mean_difference": -0.0667, "mean_absolute_difference_as_percent_of_the_mean_size": 4.9, "mean_absolute_difference_in_changes_between_members_as_percent_of_their_mean_size": 10.8}, "RPBE against r²SCAN+rVV10": {"on_each_member's_sign": {"agree": 3, "disagree": 0}, "on_each_pair's_order": {"agree": 2, "disagree": 1}, "mean_difference": -0.0467, "mean_absolute_difference_as_percent_of_the_mean_size": 7.4, "mean_absolute_difference_in_changes_between_members_as_percent_of_their_mean_size": 54.1}}}, {"quantity": "the largest rise on the whole way from the reactants to the products, any desorption included, in eV", "methods_and_checks": ["Plane-wave PAW DFT on slabs in the DFT code, with no zero-point terms. A learned potential proposed the structures, r²SCAN+rVV10 converged them, and any other method is a single point on those. This sort of step missed our check against measurements. Against 10 barriers from the gas to the dissociation of H₂, CH₄ and NH₃ on elemental metals, derived from experiments, r²SCAN+rVV10 was off by 0.34 eV on average (55% of their mean size), and too low in 9. Of 24 differences over 0.3 eV between those cases, r²SCAN+rVV10 had the right sign in 24, and was off by 0.26 eV (35%) on average. Most of the references are for a rigid face, where ours relaxes. That of H₂ on Ru is on the way in from the gas, where ours is a later saddle. No precursor was checked. RPBE has no dispersion term, so can put a state that dispersion binds, as it does a large adsorbed molecule, far too high. The methods' agreement is therefore also counted without it."], "members": [{"member": "Cl (monomer)", "note": "Its own record lists a doubt. The program warned of one of its states in rev-vdW-DF2 and RPBE.", "r²SCAN+rVV10": 1.19, "rev-vdW-DF2": 1.15, "RPBE": 1.27}, {"member": "Et (monomer)", "r²SCAN+rVV10": 1.32, "rev-vdW-DF2": 1.24, "RPBE": 1.2}, {"member": "Me (monomer)", "note": "Its own record lists a doubt. The program warned of one of its states in rev-vdW-DF2 and RPBE.", "r²SCAN+rVV10": 1.56, "rev-vdW-DF2": 1.48, "RPBE": 1.46}], "agreement": {"margin": 0.03, "all methods but RPBE": {"on_each_member's_sign": {"agree": 3, "disagree": 0}, "on_each_pair's_order": {"agree": 3, "disagree": 0}}, "all methods": {"on_each_member's_sign": {"agree": 3, "disagree": 0}, "on_each_pair's_order": {"agree": 2, "disagree": 1}}, "rev-vdW-DF2 against r²SCAN+rVV10": {"on_each_member's_sign": {"agree": 3, "disagree": 0}, "on_each_pair's_order": {"agree": 3, "disagree": 0}, "mean_difference": -0.0667, "mean_absolute_difference_as_percent_of_the_mean_size": 4.9, "mean_absolute_difference_in_changes_between_members_as_percent_of_their_mean_size": 10.8}, "RPBE against r²SCAN+rVV10": {"on_each_member's_sign": {"agree": 3, "disagree": 0}, "on_each_pair's_order": {"agree": 2, "disagree": 1}, "mean_difference": -0.0467, "mean_absolute_difference_as_percent_of_the_mean_size": 7.4, "mean_absolute_difference_in_changes_between_members_as_percent_of_their_mean_size": 54.1}}}, {"quantity": "the saddle's energy from the gas, in eV", "methods_and_checks": ["Plane-wave PAW DFT on slabs in the DFT code, with no zero-point terms. A learned potential proposed the structures, r²SCAN+rVV10 converged them, and any other method is a single point on those. This sort of step missed our check against measurements. Against 10 barriers from the gas to the dissociation of H₂, CH₄ and NH₃ on elemental metals, derived from experiments, r²SCAN+rVV10 was off by 0.34 eV on average (55% of their mean size), and too low in 9. Of 24 differences over 0.3 eV between those cases, r²SCAN+rVV10 had the right sign in 24, and was off by 0.26 eV (35%) on average. Most of the references are for a rigid face, where ours relaxes. That of H₂ on Ru is on the way in from the gas, where ours is a later saddle. No precursor was checked. RPBE has no dispersion term, so can put a state that dispersion binds, as it does a large adsorbed molecule, far too high. The methods' agreement is therefore also counted without it."], "members": [{"member": "Cl (monomer)", "note": "Its own record lists a doubt.", "r²SCAN+rVV10": -1.82, "rev-vdW-DF2": -1.48, "RPBE": -0.14}, {"member": "Et (monomer)", "rev-vdW-DF2": -0.66, "RPBE": 1.14}, {"member": "Me (monomer)", "note": "Its own record lists a doubt. The program warned of one of its states in rev-vdW-DF2 and RPBE.", "rev-vdW-DF2": -0.31, "RPBE": 0.97}]}, {"quantity": "the adsorption energy, in eV", "methods_and_checks": ["Plane-wave PAW DFT on slabs in the DFT code, with no zero-point terms. A learned potential proposed the structures, r²SCAN+rVV10 converged them, and any other method is a single point on those. This sort of step missed our check against measurements. Against 10 barriers from the gas to the dissociation of H₂, CH₄ and NH₃ on elemental metals, derived from experiments, r²SCAN+rVV10 was off by 0.34 eV on average (55% of their mean size), and too low in 9. Of 24 differences over 0.3 eV between those cases, r²SCAN+rVV10 had the right sign in 24, and was off by 0.26 eV (35%) on average. Most of the references are for a rigid face, where ours relaxes. That of H₂ on Ru is on the way in from the gas, where ours is a later saddle. No precursor was checked. RPBE has no dispersion term, so can put a state that dispersion binds, as it does a large adsorbed molecule, far too high. The methods' agreement is therefore also counted without it."], "members": [{"member": "Cl (monomer)", "note": "Its own record lists a doubt. The program warned of one of its states in rev-vdW-DF2 and RPBE.", "r²SCAN+rVV10": -3.01, "rev-vdW-DF2": -2.63, "RPBE": -1.41}, {"member": "Et (monomer)", "r²SCAN+rVV10": -2.3, "rev-vdW-DF2": -1.9, "RPBE": -0.06}, {"member": "Me (monomer)", "note": "Its own record lists a doubt. The program warned of one of its states in rev-vdW-DF2 and RPBE.", "r²SCAN+rVV10": -2.15, "rev-vdW-DF2": -1.79, "RPBE": -0.49}], "agreement": {"margin": 0.03, "all methods but RPBE": {"on_each_member's_sign": {"agree": 3, "disagree": 0}, "on_each_pair's_order": {"agree": 3, "disagree": 0}}, "all methods": {"on_each_member's_sign": {"agree": 3, "disagree": 0}, "on_each_pair's_order": {"agree": 2, "disagree": 1}}, "rev-vdW-DF2 against r²SCAN+rVV10": {"on_each_member's_sign": {"agree": 3, "disagree": 0}, "on_each_pair's_order": {"agree": 3, "disagree": 0}, "mean_difference": 0.38, "mean_absolute_difference_as_percent_of_the_mean_size": 15.3, "mean_absolute_difference_in_changes_between_members_as_percent_of_their_mean_size": 4.7}, "RPBE against r²SCAN+rVV10": {"on_each_member's_sign": {"agree": 3, "disagree": 0}, "on_each_pair's_order": {"agree": 2, "disagree": 1}, "mean_difference": 1.83, "mean_absolute_difference_as_percent_of_the_mean_size": 73.7, "mean_absolute_difference_in_changes_between_members_as_percent_of_their_mean_size": 74.4}}}, {"quantity": "the reaction energy, in eV", "methods_and_checks": ["Plane-wave PAW DFT on slabs in the DFT code, with no zero-point terms. A learned potential proposed the structures, r²SCAN+rVV10 converged them, and any other method is a single point on those. This sort of step missed our check against measurements. Against 10 barriers from the gas to the dissociation of H₂, CH₄ and NH₃ on elemental metals, derived from experiments, r²SCAN+rVV10 was off by 0.34 eV on average (55% of their mean size), and too low in 9. Of 24 differences over 0.3 eV between those cases, r²SCAN+rVV10 had the right sign in 24, and was off by 0.26 eV (35%) on average. Most of the references are for a rigid face, where ours relaxes. That of H₂ on Ru is on the way in from the gas, where ours is a later saddle. No precursor was checked. RPBE has no dispersion term, so can put a state that dispersion binds, as it does a large adsorbed molecule, far too high. The methods' agreement is therefore also counted without it."], "members": [{"member": "Cl (monomer)", "note": "Its own record lists a doubt.", "r²SCAN+rVV10": -2.21, "rev-vdW-DF2": -1.85, "RPBE": -0.62}, {"member": "Et (monomer)", "r²SCAN+rVV10": -1.37, "rev-vdW-DF2": -0.99, "RPBE": 0.7}, {"member": "Me (monomer)", "note": "Its own record lists a doubt. The program warned of one of its states in rev-vdW-DF2 and RPBE.", "rev-vdW-DF2": -0.63, "RPBE": 0.61}]}]}